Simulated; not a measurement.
{"formula": "Rb3MgH5", "space_group": "I4/mcm", "property": "lattice thermal conductivity", "of": {"temperature_K": 600}, "method": {"name": "the phonons' Boltzmann equation with three-phonon, four-phonon and isotope scattering, and wave-like tunnelling between branches, on forces from r²SCAN", "program": "The DFT code, phono3py 4.13 and FourPhonon 1.3, with our own scripts for the force constants", "known_error": "In our tests near 300 K, some in PBEsol, crystals that were too anharmonic for this method or had imaginary modes came out at 0.3 to 4 times the measured value."}, "notes": ["The crystal is taken as perfectly ordered, and any mixing of its elements on one kind of site, as in a solid solution, would usually lower the conductivity, and greatly if their masses differ widely.", "An element's sites are numbered in the order in which the structure lists them.", "Wavevectors q are in the reciprocal axes of the conventional cell.", "The remaining notes are on the crystal's structure and ground state.", "The gap in r²SCAN is typically 20 to 30% too narrow, by our tests."], "caution": "Some of these results are doubtful; see the notes after them.", "structure": {"cell": {"a": 7.886, "c": 12.295}, "sites": [["Rb", "4a", 0, 0, 0.25], ["Rb", "8h", 0.1795, 0.6795, 0], ["Mg", "4b", 0, 0.5, 0.25], ["H", "4c", 0, 0, 0], ["H", "16l", 0.1308, 0.6308, 0.3418]], "relaxed_in": "r²SCAN", "starting_structure": "a calculated one from the Materials Project"}, "values": {"conductivity_W_per_m_K": null}, "ground_state": {"method": "r²SCAN", "program": "dft", "energy_above_hull_meV_per_atom": 15, "magnetic_order": "none"}, "notes_on_the_results": {"notes": ["The conductivity isn't settled, since in displacements as large as thermal motion's at 600 K the cubic forces are 35.9% of the harmonic ones, and we trust force constants of the lattice at rest only up to 30%. The fitted force constants give no imaginary phonon.", "Its phonons' widths are on average 36.5% of their frequencies, counting none as over 100%, where we trust this perturbation theory only up to 8%. Without four-phonon scattering, whose calculated rates are unsure once they are so high, the mean width would be 17.0%. The solution itself came to 0.65 W/(m K), as a mean over directions. That and the figures below may be far off, and count as no values. In our tests, crystals that were too anharmonic mostly came out at 0.4 to 0.9 times their measured conductivities, but CuI at 4 times. The force constants were fitted to the forces in 66 randomly displaced supercells, with Born charges found by perturbation theory with r²SCAN.", "By direction, the solution came to 0.64 W/(m K) in the plane of a and b, and 0.67 along c.", "The heat capacity is 1.69 MJ/(m³ K). In displacements as large as classical thermal motion's, the cubic forces are 36% of the harmonic ones. The strongest bonds set that figure, which says little of a loosely held atom. Over all the modes, most of which carry little heat, the phonons' widths are on average 36.5% of their frequencies, and would be 17.0% without four-phonon scattering. Four-phonon collisions make 41% of the scattering of those that carry the heat.", "Half of the heat is carried by phonons below 33 cm⁻¹, and nine tenths below 243, in a spectrum that reaches 1372 and whose widest gap runs from 759 to 1239. Half is carried by free paths of over 2.8 nm, in modes that hold 0.97% of the heat capacity. Half is carried by phonons that are faster than 1.8 km/s, and half by those that live longer than 1.7 ps. These medians follow whichever modes still carry the heat, so more scattering can raise them.", "By frequency, in steps of 50 cm⁻¹ from zero, the shares of the heat are 68, 19, 1, 1, 1, 1, 2, 0, 0 and 2%, with 5% above 500. By branch, counted from the lowest at each wavevector, the first 6 carry 25, 23, 19, 0, 1 and 1%, and the other 48 together 30%.", "These are the 8 modes with the largest shares of the heat on this mesh of 490 wavevectors, each with its number of equivalent wavevectors, its frequency, speed and lifetime, and their joint share: branch 2 at q = (1/7, 0, 0), ×4, 13 cm⁻¹, 2.1 km/s, 8.5 ps, 3.5%; branch 2 at q = (1/7, 0, 1/5), ×8, 17 cm⁻¹, 2.0 km/s, 5.6 ps, 3.4%; branch 1 at q = (1/7, 0, 0), ×4, 12 cm⁻¹, 1.9 km/s, 9.5 ps, 3.3%; branch 3 at q = (0, 0, 1/5), ×2, 18 cm⁻¹, 3.2 km/s, 7.6 ps, 3.2%; branch 3 at q = (1/7, 0, 1/5), ×8, 27 cm⁻¹, 3.1 km/s, 2.0 ps, 3.0%; branch 3 at q = (1/7, 0, 0), ×4, 19 cm⁻¹, 3.0 km/s, 3.5 ps, 2.9%; branch 1 at q = (1/7, 0, 1/5), ×8, 15 cm⁻¹, 1.7 km/s, 5.8 ps, 2.6%; branch 3 at q = (1/7, 1/7, 0), ×4, 27 cm⁻¹, 3.0 km/s, 3.2 ps, 2.2%. The modes nearest Γ also stand for the longer waves that the mesh misses, so their shares, and those of the lowest frequencies, depend on the mesh. The four-phonon rates are sampled at random, so the lifetime and share of a mode that is scattered mostly that way can be far off.", "It would be 29% higher without four-phonon scattering, the same with one isotope of each element, and the same by relaxation times. Tunnelling between modes gives 71% of it, or 0.46 W/(m K), which is left out of the shares of the heat above. Our own correction for the longest sound waves, which phono3py's mesh samples poorly, gives 4% of the conductivity. In grains of 100 nm, whose walls scatter every phonon, it is 0.64 W/(m K), or 98% as much. That includes 0.46 W/(m K) of tunnelling, which was calculated again with the walls' scattering added to the modes' widths. Of the heat in those grains, tunnelling aside, half is carried below 34 cm⁻¹ and nine tenths below 257, and the lowest three branches carry 65%. With tunnelling, the conductivity within such a grain is 0.63 W/(m K) along a, 0.63 along b and 0.66 along c. Tunnelling isn't calculated again for the mean values without four-phonon scattering and with one isotope of each element, but is held at 0.46 W/(m K).", "By the fitted force constants, the lowest optical mode at Γ is 44 cm⁻¹, with 99% of its kinetic energy on Rb (54% on Rb1 and 45% on Rb2); and the lowest mode of the waves that double the cell, at q = (1/2, 0, 1/2), is 39 cm⁻¹, with 95% of its kinetic energy on Rb (50% on Rb2 and 45% on Rb1). Under 40 cm⁻¹ the fit can be off by tens of cm⁻¹, and can hide a weak instability. A mode can be low because its atoms are heavy, so these shares needn't show which atom is held most loosely.", "At 600 K its phonons are strongly damped. Heat then also shifts their frequencies, which is left out, and can change the value by a third or more. The widths and the four-phonon share may be too high, and the conductivity too low, since the crystal has stiff bonds, with phonons up to 1372 cm⁻¹, and where such bonds swing, as in a molecular ion, this method can overstate four-phonon scattering. Hydrogen's zero-point motion is large, and its effect on the force constants is left out. In our test, r²SCAN gave LiH 1.5 times its measured conductivity, and NaH 3 times a pressed pellet's.", "A separate calculation of its harmonic spectrum, by frozen waves, found no imaginary mode at its own wavevectors.", "The remaining notes are on the crystal's structure and ground state.", "The crystal's relaxation began in space group P4/ncc with 36 atoms in the primitive cell, and ended within 0.03 Å of the higher symmetry of space group I4/mcm."]}, "run_times": {"this_property": ["Drawing of randomly displaced supercells: 2 s on 4 vCPUs (AMD EPYC).", "r²SCAN single point, 58 runs: from 8 s (72 atoms, 4 k-points) to 26 s (90 atoms, 12 k-points) on 16 vCPUs (AMD EPYC), summing to 13 min.", "r²SCAN single point, 12 runs (54 atoms, 4 k-points): 16 to 21 s each on 4 vCPUs (AMD EPYC), summing to 3.6 min.", "r²SCAN DFPT permittivity and Born charges with their ground state (18 atoms, 3×3×3 k-mesh, further k-points of its own for the field's response): 12 s on 16 vCPUs (AMD EPYC).", "phono3py and FourPhonon, phonon Boltzmann transport with three-phonon scattering and randomly sampled four-phonon processes, after a fit of force constants to given forces (18 atoms, 490 three-phonon q-points): 3.5 min on 16 vCPUs (AMD EPYC).", "Together these used 4.7 vCPU-hours."]}}